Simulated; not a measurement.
{"formula": "V6NiGe", "space_group": "Pm-3", "property": "plasma frequency and Fermi velocity", "method": {"name": "r²SCAN", "program": "The DFT code and BoltzTraP2 26.3.1", "known_error": "In our tests on 28 metals, its plasma frequencies missed the measured ones by 13% in the median and were mostly too high, most of all in the magnets Fe and FeSn, at 1.7 and 2.6 times the measured."}, "notes": ["BoltzTraP2 interpolated the bands from 121 irreducible k-points. The sums over the Fermi surface are at 300 K, without spin–orbit coupling. The plasma frequency is Drude's, unscreened. All electrons are taken to have one mean free path λ, which isn't calculated. Correlations that make electrons heavier are left out.", "These are the figures of the magnetic order that is given, and can change much with that order."], "caution": "The crystal's structure or ground state is in some doubt; see the notes after the results.", "values": {"plasma_frequency_eV": 3.3, "rms_fermi_velocity_1e5_m_per_s": 2.33, "resistivity_times_mean_free_path_1e-16_ohm_m2": 11.2, "spin_polarisation_of_current_percent": -13}, "structure": {"cell": {"a": 4.692}, "sites": [["V", "6f", 0.2443, 0, 0.5], ["Ni", "1a", 0, 0, 0], ["Ge", "1b", 0.5, 0.5, 0.5]], "relaxed_in": "r²SCAN", "starting_structure": "a calculated one from the Open Quantum Materials Database"}, "ground_state": {"method": "r²SCAN", "program": "dft", "energy_above_hull_meV_per_atom": 32, "magnetic_order": "ferromagnetic"}, "notes_on_the_results": {"notes": ["The mean plasma frequency is 2.18 eV for the majority spin and 2.48 eV for the minority spin, which add in squares. In these sums the two spins have 0.61 and 0.39 states per eV and atom, with root-mean-square velocities of 1.97 and 2.80 × 10⁵ m/s. With one relaxation time, the current's spin polarisation is 13%, in favour of the minority spin.", "The remaining notes are on the crystal's structure and ground state.", "DFT often gives a metal weak moments that the real one lacks, so this one's may not be real."]}, "run_times": {"this_property": ["r²SCAN single point with band energies (8 atoms, 864 k-points, bands at 48 k-points, spin-polarised): 27 s on 4 vCPUs (AMD EPYC).", "r²SCAN single point with band energies, 2 runs (8 atoms, 864 k-points, spin-polarised): 12 s (bands at 121 k-points) and 17 s (bands at 320 k-points) on 16 vCPUs (AMD EPYC).", "BoltzTraP2, band interpolation and Boltzmann transport, 2 runs (8 atoms): 7 s (14 bands, 48 irreducible k-points) and 8 s (15 bands, 121 irreducible k-points) on 4 vCPUs (AMD EPYC).", "Together these used 11 vCPU-minutes."]}}